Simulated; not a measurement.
{"formula": "Zr2WRu5B2", "space_group": "P4/mbm", "property": "optical response and colour of a metal", "method": {"name": "r²SCAN", "program": "dft", "known_error": "In our tests on 21 metals, its reflectance near 633 nm missed the measured one by 4 percentage points in the median, but by 19 to 28 in copper, TiN and AuAl₂, and in an earlier test by 38 in VN."}, "notes": ["The spectrum is that of independent particles, without local fields or spin–orbit coupling. The free electrons' damping isn't calculated, but taken as 0.1 eV. The transitions between bands are smeared by 0.1 eV, and their lifetimes, which would smooth peaks and dips, are left out.", "A reflectance is a flat surface's at normal incidence, and the colour is that of its mirror reflection in daylight. They and ε are means over polarisations. The film is free-standing and has that mean ε, and the sunlight is AM1.5G. The sphere is far smaller than the wavelength, and a value for a range is a mean over photon energy.", "The lowest plasmon is taken as the first energy at which ε₁ rises through zero with an ε₂ under 2, or under 5 if that zero is sharp. The strongest peak of energy loss can lie far higher. Over 8 eV ε₁ often grazes zero, so the plasmon can be many eV wide, and another zero could have counted. Its energy hasn't been tested against measurement."], "values": {"unscreened_plasma_energy_of_free_electrons_eV": 2.32, "least_unscreened_plasma_energy_over_polarisations_eV": 2.05, "polarisation_of_plasmon_and_onset": "along c", "lowest_plasmon_eV": 11.16, "interband_onset_eV": null, "reflectance_percent": {"450 nm": 56, "550 nm": 56, "633 nm": 59, "650 nm": 59}, "permittivity_at_633_nm": {"ε1": 17, "ε2": 37}, "interband_ε2": {"0.5 eV": 6.4, "0.75 eV": 8.3, "1 eV": 13, "1.25 eV": 20, "1.5 eV": 29, "2 eV": 35, "3 eV": 28, "5 eV": 15}, "colour_CIELAB": {"L*": 80, "a*": 1, "b*": 1, "C*": 2}, "sunlight_absorbed_by_an_opaque_piece_percent": 44, "daylight_through_a_10_nm_film_percent": 13, "width_of_hyperbolic_range_eV": 0.0, "absorption_of_a_small_sphere_in_water_um2_per_um3": {"400 to 700 nm": 6.9, "700 to 1350 nm": 1.6}, "mean_interband_ε2_from_800_to_2500_nm": 15}, "structure": {"cell": {"a": 9.433, "c": 3.062}, "sites": [["Zr", "4g", 0.1758, 0.6758, 0], ["W", "2a", 0, 0, 0], ["Ru", "2c", 0, 0.5, 0.5], ["Ru", "8j", 0.0705, 0.2162, 0.5], ["B", "4g", 0.3793, 0.8793, 0]], "relaxed_in": "r²SCAN", "starting_structure": "a calculated one from the Alexandria database"}, "ground_state": {"method": "r²SCAN", "program": "dft", "energy_above_hull_meV_per_atom": 0, "magnetic_order": "none"}, "notes_on_the_results": {"notes": ["The free electrons' plasma energy is 2.32 eV (2.1 across c and 2.8 along c). The plasmon is given for light polarised along c, where the crystal conducts best. That polarisation's ε₁ first rises through zero at 0.42 eV, but with an ε₂ of 11 that is too damped to count as a plasmon. The lowest zero that is sharp, or has little loss, is the plasmon at 11.16 eV.", "Up to 8 eV, the mean ε₂ of the transitions between bands has a local peak of 38 at 1.8 eV. For light polarised along c, the ε₂ of the transitions between bands is already over 1 at 0.3 eV, the lowest energy that is looked at, so no onset is given. A clear window, in which it stays under 1 just above the plasmon, is looked for only where the plasmon lies under 5 eV.", "The absorption of a small sphere of it in water has no strong, clear peak between 0.5 and 5 eV, but rises to 36 μm² per μm³ by 5 eV. The sphere's plasmon needs ε₁ near −3.5 and a small ε₂.", "From 3.84 eV to 4.02 eV, ε₁ is negative for one polarisation and positive for another, and that is the widest of several such stretches. But to count as hyperbolic it has to be larger in size than ε₂ in both, and no such range is 0.05 eV wide. Within that stretch it comes nearest at 3.92 eV, where ε is 0.43 + 20i across c and −2.6 + 23i along c."]}, "run_times": {"this_property": ["r²SCAN single point with independent-particle optics (20 atoms, 224 k-points, 112-point k-mesh for the optics, 291 bands, k·p interpolation between the k-points): 2.1 min on 4 vCPUs (AMD EPYC)."]}}